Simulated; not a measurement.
{"formula": "AgIBr5", "space_group": "P-1", "property": "orbital make-up of the electronic states", "method": {"name": "r²SCAN+rVV10, with Löwdin's projections of the states", "program": "our DFT code", "known_error": "In our tests on 61 crystals, our DFT code and VASP agreed within 0.05 eV on a centre and 1 point on a share nine times in ten, but another choice of orbitals often changes a share by 10 to 60% of itself, and typically moves a centre by 0.1 eV, or by 0.3 for an early metal's d and 0.7 for a metal's p."}, "notes": ["Our DFT code projects the states on free atoms' orbitals, made orthogonal by Löwdin's method, and our own script averages over energy, so counts and shares are approximate.", "A shell's centre is the mean energy of the middle 80% of its filled states, over all its element's atoms, and its marks are the means around their 10% and 90% points. Its count includes its share of the bonds, so a formally empty shell has one too.", "Energies are from the Fermi level, and states are counted down to −12 eV, or −17 for I 5p and Br 4p. A shell may have gaps between its marks, so its centre is a mean and needn't be a level. Weight in a distant band can pull a mark far out, and the centre too.", "Densities of states are of both spins, and are converged to about 5%, except beside narrow peaks and in dips. Those at the Fermi level are averaged over about 0.1 eV, so beside a steep edge they take in its tail.", "The rest of the states lies in shells that aren't named, such as most elements' outer s, or in no orbital, as between the atoms. Most metals' empty p shells aren't projected on, so their neighbours' counts and shares take in part of that weight.", "These states are calculated without spin–orbit coupling, which would split Br 4p and I 5p."], "caution": "The crystal's structure or ground state is in some doubt; see the notes after the results.", "values": {"filled_shells": {"Ag 4d": {"electrons_per_atom": 9.6, "centre_eV": -3.7, "lower_mark_eV": -5.1, "upper_mark_eV": -1.7}, "I 5p": {"electrons_per_atom": 4.2, "centre_eV": -4.21, "lower_mark_eV": null, "upper_mark_eV": -1.1}, "Br 4p": {"electrons_per_atom": 5.3, "centre_eV": -2.16, "lower_mark_eV": -4.9, "upper_mark_eV": -0.8}}, "states_at_the_fermi_level_per_eV_per_atom": 0.16, "mean_states_per_eV_per_atom_in_ranges_from_the_fermi_level": {"−1.5 to 0 eV": 1.04, "−0.3 to 0 eV": 0.44, "0 to 0.3 eV": 0.27, "0 to 1.5 eV": 0.16}, "shares_at_the_fermi_level_percent": {"Br 4p": 72, "Ag 4d": 23, "I 5p": 4, "the rest": 2}, "states_at_the_fermi_level_per_eV_per_atom_of_its_element": {"Ag 4d": 0.25, "I 5p": 0.039, "Br 4p": 0.16}}, "structure": {"cell": {"a": 7.644, "b": 8.478, "c": 8.677, "alpha": 112.73, "beta": 107.77, "gamma": 97.11}, "sites": [["Ag", "1a", 0, 0, 0], ["Ag", "1g", 0, 0.5, 0.5], ["I", "2i", 0.2777, 0.1198, 0.548], ["Br", "2i", 0.0471, 0.6977, 0.8377], ["Br", "2i", 0.1996, 0.7654, 0.4195], ["Br", "2i", 0.2662, 0.1695, 0.8581], ["Br", "2i", 0.3534, 0.4757, 0.6518], ["Br", "2i", 0.336, 0.0831, 0.2286]], "relaxed_in": "r²SCAN+rVV10", "starting_structure": "a calculated one from the Alexandria database"}, "ground_state": {"method": "r²SCAN+rVV10", "program": "our DFT code", "energy_above_hull_meV_per_atom": 46, "magnetic_order": "none"}, "notes_on_the_results": {"notes": ["Part of I 5p lies far down, among the s bands, which pull its lower mark down to −7.8 eV, so that isn't given as a value.", "Within 1.5 eV of the Fermi level the density of states, per eV and atom and averaged over about 0.1 eV, is highest (1.77) at −1.40 eV. It stays above half of that from −2.68 to −0.68 eV, which reaches beyond those 1.5 eV. Unaveraged, it is under 0.002, as in a gap or a very light band, from about +0.48 to +1.08 eV.", "The remaining notes are on the crystal's structure and ground state.", "The crystal's relaxation moved far from the starting structure.", "The ground state's bands, in r²SCAN+rVV10, touch or overlap only slightly, and that functional can close a real gap."]}, "run_times": {"this_property": ["Our DFT code, r²SCAN+rVV10 single point with density of states (14 atoms, 5×5×5 k-mesh, 810-point k-mesh for the density of states): 2.2 min on 16 vCPUs (Intel Xeon)."]}}